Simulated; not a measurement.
{"formula": "Tl2ThTeO6", "space_group": "Fm-3m", "property": "refractive index and optical absorption", "method": {"name": "r²SCAN by independent particles, moved to HSE06's gap, without excitons, local fields, phonons or spin–orbit coupling", "program": "dft", "known_error": "In our tests on 54 crystals with direct gaps over 1.2 eV, it missed the refractive index measured below the gap by 3% on average, while Abbe numbers were about a quarter too high, and absorption near the edge was often only half the measured."}, "notes": ["The onsets share the error of HSE06's gap. In our tests on 150 semiconductors to which it gave 1 to 4 eV, HSE06 missed the measured gap by 0.3 eV on average, and was up to about 1 eV too narrow in ionic ones.", "The remaining notes are on the crystal's structure and ground state.", "The gap in r²SCAN is typically 20 to 30% too narrow, by our tests."], "values": {"refractive_index_at_long_wavelengths": 2.22, "electronic_permittivity": 4.91, "refractive_index_at_589_nm": 2.29, "abbe_number": 22, "onset_of_direct_absorption_at_1_per_μm_eV": 3.4, "onset_above_band_gap_eV": 0.01, "onset_of_direct_absorption_at_10_per_μm_eV": 4.83, "direct_absorption_at_589_nm_per_μm": 0, "efficiency_of_an_ideal_solar_cell_0.5_μm_thick_by_direct_absorption_percent": 1.7}, "structure": {"cell": {"a": 8.509}, "sites": [["Tl", "8c", 0.25, 0.25, 0.25], ["Th", "4a", 0, 0, 0], ["Te", "4b", 0.5, 0.5, 0.5], ["O", "24e", 0.2719, 0, 0]], "relaxed_in": "r²SCAN", "starting_structure": "a calculated one from the Alexandria database"}, "ground_state": {"method": "r²SCAN", "program": "dft", "energy_above_hull_meV_per_atom": 31, "magnetic_order": "none"}, "notes_on_the_results": {"notes": ["Every transition is moved up by 0.67 eV, which makes the least direct gap 3.39 eV, as in HSE06. That is also its band gap.", "The transition across r²SCAN's least direct gap, at X, is allowed: its Kane energy 2|p|²/m is 1.88 eV, as a mean over polarisations.", "Up to 10 eV, the mean ε₂, smoothed by 0.1 eV, has peaks of 0.88 at 4.2 eV, 7.2 at 6.8 eV and 8.3 at 8.5 eV."]}, "run_times": {"this_property": ["HSE06 single point (10 atoms, 4×4×4 k-mesh): 14 s on 16 vCPUs (Intel Xeon).", "r²SCAN single point with independent-particle optics (10 atoms, 5×5×5 k-mesh, 90 bands, k·p interpolation between the k-points): 37 s on 4 vCPUs (Intel Xeon).", "r²SCAN single point with independent-particle optics (10 atoms, 5×5×5 k-mesh, 1 k-point for the optics, 29 empty bands): 13 s on 4 vCPUs (Intel Xeon).", "Together these used 7.1 vCPU-minutes."]}}